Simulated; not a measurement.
{"formula": "W", "space_group": "Pm-3n", "property": "Bader charges", "method": {"name": "r²SCAN, with Bader's analysis of the density", "program": "our DFT code", "known_error": "In our tests on over 100 crystals, our DFT code's and VASP's mean charges of an element differed by 0.01 e in the median, and by about 0.3 e at most, in perchlorates, where our DFT code's match a calculation with all the electrons."}, "notes": ["Sites are numbered by element in the order of the structure's list, and are given only where an element's atoms differ by 0.05 e or more.", "A Bader charge is not an oxidation state: in a salt it's usually smaller, and in an alloy it also counts how the atoms share the space.", "Our own script averages the atoms' charges, and gives any maximum of the density on a bond between two like atoms of a non-metal or metalloid to those atoms.", "Electrons between the atoms, as in an electride, count as an atom's unless the density has a maximum there.", "The values leave out spin–orbit coupling.", "The remaining notes are on the crystal's structure and ground state.", "A real form can lie above another if it is made at high pressure or temperature. DFT can also misrank two forms, as r²SCAN puts rutile above anatase, and hcp Co above bcc."], "structure": {"cell": {"a": 5.054}, "sites": [["W", "2a", 0, 0, 0], ["W", "6c", 0.25, 0, 0.5]], "relaxed_in": "r²SCAN", "starting_structure": "a calculated one from the Open Quantum Materials Database"}, "values": {"mean_charges_e": {"W": 0.0}, "charges_of_unlike_sites_e": {"W1": -0.25, "W2": 0.08}, "mean_basin_volumes_Å3": {"W": 16.1}}, "ground_state": {"method": "r²SCAN", "program": "our DFT code", "energy_above_hull_meV_per_atom": 111, "magnetic_order": "none"}, "notes_on_the_results": {"notes": ["The remaining notes are on the crystal's structure and ground state.", "The crystal lies 111 meV per atom above another structure of this formula, a measured one (COD 9006486) in space group Im-3m."]}, "run_times": {"this_property": ["Our DFT code, r²SCAN single point with Bader charges (8 atoms, 686 k-points): 31 s on 4 vCPUs (AMD EPYC)."]}}